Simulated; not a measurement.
{"formula": "Li6CdI8", "space_group": "Fm-3m", "property": "orbital make-up of the electronic states", "method": {"name": "r²SCAN+rVV10, with Löwdin's projections of the states", "program": "our DFT code", "known_error": "In our tests on 61 crystals, our DFT code and VASP agreed within 0.05 eV on a centre and 1 point on a share nine times in ten, but another choice of orbitals often changes a share by 10 to 60% of itself, and typically moves a centre by 0.1 eV, or by 0.3 for an early metal's d and 0.7 for a metal's p."}, "notes": ["Our DFT code projects the states on free atoms' orbitals, made orthogonal by Löwdin's method, and our own script averages over energy, so counts and shares are approximate.", "A shell's centre is the mean energy of the middle 80% of its filled states, over all its element's atoms, and its marks are the means around their 10% and 90% points. Its count includes its share of the bonds, so a formally empty shell has one too.", "In our tests against measurement (in arXiv:1505.05245 and arXiv:2007.11150), r²SCAN put the d states of Zn and Cd 1.6 to 3.2 eV too high.", "Energies are from the valence-band top, and states are counted down to −17 eV. A shell may have gaps between its marks, so its centre is a mean and needn't be a level. Weight in a distant band can pull a mark far out, and the centre too.", "The shares of the highest filled and the lowest empty state are means over any states that are degenerate with them. Those within 0.3 eV can differ, since a flatter band nearby can outweigh that state.", "These states are calculated without spin–orbit coupling, which would split I 5p.", "The remaining notes are on the crystal's structure and ground state.", "The gap of a halide in r²SCAN+rVV10 is typically 25 to 35% too narrow, by our tests.", "With spin–orbit coupling a gap in r²SCAN+rVV10 is usually too narrow, so it needn't be nearer the real one than the gap without."], "caution": "Some of these results are doubtful; see the notes after them.", "values": {"filled_shells": {"Cd 4d": {"electrons_per_atom": 10.0, "centre_eV": -7.59, "lower_mark_eV": -7.6, "upper_mark_eV": -7.6}, "I 5p": {"electrons_per_atom": 5.6, "centre_eV": -1.41, "lower_mark_eV": -2.8, "upper_mark_eV": -0.3}}, "shares_within_0.3_eV_of_the_valence_band_top_percent": {"I 5p": 98, "Cd 4d": 1, "the rest": 1}, "shares_within_0.3_eV_of_the_conduction_band_bottom_percent": {"I 5p": 29, "the rest": 71}, "shares_of_the_highest_filled_state_percent": {"I 5p": 99, "Cd 4d": 1, "the rest": 1}, "shares_of_the_lowest_empty_state_percent": {"I 5p": 27, "the rest": 73}}, "structure": {"cell": {"a": 11.962}, "sites": [["Li", "24d", 0, 0.25, 0.25], ["Cd", "4a", 0, 0, 0], ["I", "8c", 0.25, 0.25, 0.25], ["I", "24e", 0.2497, 0, 0]], "relaxed_in": "r²SCAN+rVV10", "starting_structure": "a calculated one, made by putting other elements into a structure from the Materials Project or the Crystallography Open Database and relaxing it with the learned potential PET-OMat"}, "ground_state": {"method": "r²SCAN+rVV10", "program": "our DFT code", "energy_above_hull_meV_per_atom": 2, "magnetic_order": "none"}, "notes_on_the_results": {"notes": ["The rest of the states lies in shells that aren't named, such as most elements' outer s, or in no orbital, as between the atoms. At the conduction-band bottom it is so large that the named shells are a poor description. Most metals' empty p shells aren't projected on, so their neighbours' counts and shares take in part of that weight."]}, "run_times": {"this_property": ["Our DFT code, r²SCAN+rVV10 single point with density of states (15 atoms, 4×4×4 k-mesh, 8×8×8 k-mesh for the density of states): 19 s on 16 vCPUs (Intel Xeon)."]}}